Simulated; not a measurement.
{"formula": "ScMg5Rh6", "space_group": "Cmmm", "property": "optical response and colour of a metal", "method": {"name": "r²SCAN", "program": "dft", "known_error": "In our tests on 21 metals, its reflectance near 633 nm missed the measured one by 4 percentage points in the median, but by 19 to 28 in copper, TiN and AuAl₂, and in an earlier test by 38 in VN."}, "notes": ["The spectrum is that of independent particles, without local fields or spin–orbit coupling. The free electrons' damping isn't calculated, but taken as 0.1 eV. The transitions between bands are smeared by 0.1 eV, and their lifetimes, which would smooth peaks and dips, are left out.", "A reflectance is a flat surface's at normal incidence, and the colour is that of its mirror reflection in daylight. They and ε are means over polarisations. The film is free-standing and has that mean ε, and the sunlight is AM1.5G. The sphere is far smaller than the wavelength, and a value for a range is a mean over photon energy.", "The lowest plasmon is taken as the first energy at which ε₁ rises through zero with an ε₂ under 2, or under 5 if that zero is sharp. The strongest peak of energy loss can lie far higher. Over 8 eV ε₁ often grazes zero, so the plasmon can be many eV wide, and another zero could have counted. Its energy hasn't been tested against measurement."], "structure": {"cell": {"a": 4.397, "b": 13.169, "c": 6.225}, "sites": [["Sc", "2a", 0, 0, 0], ["Mg", "2d", 0, 0, 0.5], ["Mg", "4i", 0, 0.3313, 0], ["Mg", "4j", 0, 0.333, 0.5], ["Rh", "4l", 0, 0.5, 0.2519], ["Rh", "8n", 0, 0.1664, 0.2508]], "relaxed_in": "r²SCAN", "starting_structure": "a calculated one from the Alexandria database"}, "values": {"unscreened_plasma_energy_of_free_electrons_eV": 6.03, "least_unscreened_plasma_energy_over_polarisations_eV": 5.79, "polarisation_of_plasmon_and_onset": "none, as they are those of the mean ε", "lowest_plasmon_eV": 15.13, "interband_onset_eV": null, "reflectance_percent": {"450 nm": 50, "550 nm": 55, "633 nm": 54, "650 nm": 54}, "permittivity_at_633_nm": {"ε1": -3.7, "ε2": 14}, "interband_ε2": {"0.5 eV": 52, "0.75 eV": 33, "1 eV": 19, "1.25 eV": 11, "1.5 eV": 9.1, "2 eV": 14, "3 eV": 8.7, "5 eV": 7.4}, "plasmonic_quality_−ε1/ε2_at_633_nm": 0.26, "colour_CIELAB": {"L*": 79, "a*": -1, "b*": 4, "C*": 5}, "sunlight_absorbed_by_an_opaque_piece_percent": 34, "daylight_through_a_10_nm_film_percent": 32, "width_of_hyperbolic_range_eV": 0.0, "absorption_of_a_small_sphere_in_water_um2_per_um3": {"400 to 700 nm": 23, "700 to 1350 nm": 6.8}, "mean_interband_ε2_from_800_to_2500_nm": 22}, "ground_state": {"method": "r²SCAN", "program": "dft", "energy_above_hull_meV_per_atom": 0, "magnetic_order": "none"}, "notes_on_the_results": {"notes": ["The free electrons' plasma energy is 6.03 eV (6.3 along a, 5.8 along b and 6.0 along c). The mean ε₁ first rises through zero at 7.89 eV, but with an ε₂ of 2.3 that is too damped to count as a plasmon. With such a loss a zero counts only if its width is under a fifth of its energy, and this one's width is 4.48 eV. The lowest zero that is sharp, or has little loss, is the plasmon at 15.13 eV.", "Up to 8 eV, the mean ε₂ of the transitions between bands has a local peak of 14 at 2.0 eV. It is already over 1 at 0.3 eV, the lowest energy that is looked at, so no onset is given. A clear window, in which it stays under 1 just above the plasmon, is looked for only where the plasmon lies under 5 eV.", "The absorption of a small sphere of it in water has no strong, clear peak between 0.5 and 5 eV, but rises to 69 μm² per μm³ by 5 eV. The sphere's plasmon needs ε₁ near −3.5 and a small ε₂.", "From 4.11 eV to 4.31 eV, ε₁ is negative for one polarisation and positive for another, and that is the widest of several such stretches. But to count as hyperbolic it has to be larger in size than ε₂ in both, and no such range is 0.05 eV wide. Within that stretch it comes nearest at 4.20 eV, where ε is −0.37 + 8.3i along a, −0.47 + 7.6i along b and 0.31 + 7.7i along c."]}, "run_times": {"this_property": ["r²SCAN single point with independent-particle optics (12 atoms, 320 k-points, 80-point k-mesh for the optics, 175 bands, k·p interpolation between the k-points): 93 s on 4 vCPUs (AMD EPYC)."]}}